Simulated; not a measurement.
{"formula": "RhTe2Br", "space_group": "C2/m", "property": "relaxed structure and formation energy", "method": {"name": "r²SCAN+rVV10", "program": "dft", "known_error": "On layered crystals in our tests, it missed measured formation enthalpies by 0.08 eV per atom and volumes by 1.9% on average. Its competing phases and elements may have used any of our builds. Put on one zero, their energies agreed within 0.13 meV per atom in nine of ten, but about one magnetic run in fifty ended in another state."}, "notes": ["A learned potential took the relaxation's first steps, and DFT finished it. No distortion of lower symmetry was looked for, except any that an order of spins or orbitals brings, so the crystal may be unstable against one.", "The values with spin–orbit coupling rest on a further run, with no atom moved. All the others leave it out.", "The hull is built from a list of measured and predicted phases of these elements, in the same method. Most of those were relaxed by a learned potential and then loosely by DFT, which in a few left the potential's cell as it was.", "In our tests the cohesive energies of 22 transition metals missed by 0.4 eV per atom on average, and a compound carries its elements' errors in proportion.", "A label such as Te1 counts that element's sites, in the structure's order.", "The formation energy is relative to fcc Rh, trigonal Te and solid Br₂.", "Our list of phases has no other structure of this formula, so none was compared."], "caution": "Some of these results are doubtful; see the notes after them.", "structure": {"cell": {"a": 12.869, "b": 3.831, "c": 9.12, "beta": 104.21}, "sites": [["Rh", "4i", 0.1855, 0, 0.3145], ["Te", "4i", 0.1765, 0, 0.5991], ["Te", "4i", 0.1763, 0, 0.0264], ["Br", "4i", 0.4601, 0, 0.7478]], "relaxed_in": "r²SCAN+rVV10", "before_relaxation": {"source": "a calculated one from the Alexandria database", "space_group": "C2/m", "cell": {"a": 13.592, "b": 3.867, "c": 9.267, "beta": 102.27}, "sites": [["Rh", "4i", 0.1898, 0, 0.3178], ["Te", "4i", 0.1805, 0, 0.6001], ["Te", "4i", 0.1808, 0, 0.0326], ["Br", "4i", 0.4481, 0, 0.7447]]}}, "values": {"formation_energy_eV_per_atom": -0.437, "energy_above_hull_meV_per_atom": 32, "cohesive_energy_eV_per_atom": 3.52, "band_gap_eV": 0.27, "gap_is_direct": false, "least_direct_gap_eV": 0.95, "density_g_per_cm3": 6.68, "volume_Å3_per_atom": 27.24, "magnetic_order": "none", "formation_energy_with_spin_orbit_eV_per_atom": -0.43, "band_gap_with_spin_orbit_eV": 0.24, "least_direct_gap_with_spin_orbit_eV": 0.8, "dimensions_of_bonding": 2, "is_polar": false, "nearest_neighbours_Å": {"Rh–Te": 2.6, "Rh–Br": 2.64}, "neighbours": {"Rh": "4 Te (3 at 2.60 and 1 at 2.63 Å) and 2 Br at 2.64 Å [RhTe₄Br₂ octahedron, angles 84 to 99°]", "Te1": "3 Rh (2 at 2.60 and 1 at 2.63 Å)", "Te2": "1 Rh at 2.60 Å and 2 Te at 2.82 Å", "Br": "2 Rh at 2.64 Å (93° apart)"}, "shortest_distances_of_other_pairs_Å": {"Rh–Rh": 3.83}, "lowest_mixture_of_other_formulas": [{"formula": "RhTe2", "space_group": "C2/m", "share_of_atoms": 0.682, "formation_energy_eV_per_atom": -0.479, "structure_is_by_analogy": true}, {"formula": "TeBr4", "space_group": "C2/c", "share_of_atoms": 0.227, "formation_energy_eV_per_atom": -0.4, "structure_is_from": "the Materials Project"}, {"formula": "RhBr3", "space_group": "C2/m", "share_of_atoms": 0.091, "formation_energy_eV_per_atom": -0.563, "structure_is_from": "the Materials Project"}], "energy_above_that_mixture_meV_per_atom": 32}, "notes_on_the_results": {"notes": ["With a gap as narrow as this crystal's, r²SCAN+rVV10 can put the wrong valley lowest, as it does in Ge.", "Through its 4 Te and 2 Br, Rh shares edges with 4 Rh.", "The strongest bonds, judged by their lengths, form layers, and the shortest contact between those is Te–Br at 3.79 Å.", "The RhTe₂ in the mixture lies 24 meV per atom below a measured form, which is in space group Pa-3 (COD 4124648).", "No moments survive from a start with parallel spins.", "The band gap is indirect, from the zone-boundary point k = (0, 0, 0.5) to a point near k = (0.38, 0.32, 0.17). The least direct gap lies at the zone-boundary point k = (1, 0, −0.5). Here k is in the reciprocal axes of the conventional cell.", "In r²SCAN+rVV10, a gap as narrow as this crystal's is often half the real one, or less."]}, "run_times": {"relaxation_and_ground_state": ["The learned potential PET-MAD, first guess at the structure, which DFT may not use (8 atoms): 10 s on 4 vCPUs (Intel Xeon).", "r²SCAN+rVV10 single point, 2 runs (8 atoms): 12 s (60 k-points) and 19 s (48 k-points, spin-polarised) on 4 vCPUs (Intel Xeon).", "r²SCAN+rVV10 single point (8 atoms, 240 k-points): 4 s on 16 vCPUs (AMD EPYC).", "r²SCAN+rVV10 relaxation, 2 runs (8 atoms): 10 s (180 k-points, 2 steps) and 13 s (96 k-points, 9 steps) on 16 vCPUs (Intel Xeon).", "r²SCAN+rVV10 single point with band energies, 2 runs (8 atoms, 120 k-points): 4 s (bands at 60 k-points) and 11 s (bands at 179 k-points) on 16 vCPUs.", "r²SCAN+rVV10+SOC single point with band energies (8 atoms, 60 k-points, bands at 13 k-points): 16 s on 16 vCPUs (Intel Xeon).", "Together these used 18 vCPU-minutes."]}}